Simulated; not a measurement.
{"formula": "Y2TeSe2", "space_group": "Immm", "property": "point defect", "of": {"defect": "Se on Te's site"}, "method": {"name": "HSE06 supercell at one k-point, with the atoms held where r²SCAN+rVV10 left them after a search in PBEsol, and corrected for its size", "program": "VASP 6.6.1, with our DFT code for the band gap and the permittivities, and pydefect 0.10.1 for the correction", "known_error": "This sort of defect wasn't checked systematically, but donors' levels deeper than 0.1 eV were 0.3 eV from measured ones on average, and anion vacancies' 0.5 eV; it binds localised holes less deeply than our study in r²SCAN, by up to 2 eV in the widest gaps."}, "notes": ["Charges from +2 to −2 were calculated, in a supercell of 50 atoms whose images lie 12.0 Å apart. There, at one mean-value k-point, away from Γ, VASP relaxed 16 defect structures with PBEsol, and then, with r²SCAN+rVV10, the best at each charge that the defect held. A relaxation stops, often at its first step in the second functional, once it is predicted to gain under 4 meV more in the first or 8 meV in the second, and that gain is counted. One that runs out of steps may have up to 50 meV left. The size correction (after Kumagai and Oba) uses a static permittivity of 11.9 to 16.4 by axis.", "An electron that might trap itself beside it wasn't sought. Only the nearest neighbours are listed, so longer bonds may be left out.", "The remaining notes are on the crystal's structure and ground state.", "The gap in r²SCAN+rVV10 is typically 20 to 30% too narrow, by our tests.", "With spin–orbit coupling a gap in r²SCAN+rVV10 is usually too narrow, so it needn't be nearer the real one than the gap without."], "structure": {"cell": {"a": 4.225, "b": 5.631, "c": 13.301}, "sites": [["Y", "4i", 0, 0, 0.1658], ["Te", "2b", 0, 0.5, 0.5], ["Se", "4j", 0.5, 0, 0.3096]], "relaxed_in": "r²SCAN+rVV10", "starting_structure": "a calculated one, made by putting other elements into a structure from the Materials Project or the Crystallography Open Database and relaxing it with the learned potential PET-OMat"}, "values": {"host_band_gap_eV": 2.14, "stable_charges": [0], "transition_levels": []}, "ground_state": {"method": "r²SCAN+rVV10", "program": "our DFT code", "energy_above_hull_meV_per_atom": 14, "magnetic_order": "none"}, "notes_on_the_results": {"notes": ["VASP then ran HSE06 on two of the defect's structures and on the perfect cell, with the atoms held. Those are the states that were stable in r²SCAN or might become so, and the hybrid hasn't tested any other charge. The valence-band top is the perfect cell's highest level, moved by r²SCAN's step from its k-point to the true top, and the gap of 2.1 eV is HSE06's by our DFT code. These values leave out spin–orbit coupling, which narrows the ground state's gap by 0.15 eV.", "The defect is neutral at every Fermi level, with no level found in the gap. No positive state was found to be stable in the gap (though the crossing (+1/0) lies only 0.13 eV inside the valence band). No negative state was found to be stable in the gap.", "Counting from the valence-band top, the study from r²SCAN+rVV10's energies, in the same gap, has (+1/0) at 0.04 eV. That study's energy at a charge of +1 isn't plain r²SCAN's, whose self-interaction tends to spread a carrier. The trapped hole's energy is taken from its orbital, as calculated in the same structure without that carrier.", "At a charge of 0, it has 4 Y at 2.93 Å, where Te had 4 Y at 3.05 Å."]}, "run_times": {"this_property": ["Our DFT code, r²SCAN single point, 2 runs (5 atoms): 6 s (64 k-points) and 6 s (240 k-points) on 4 vCPUs.", "Our DFT code, r²SCAN single point with band energies, 2 runs (5 atoms, 64 k-points): 5 s (bands at 9 k-points) and 10 s (bands at 78 k-points) on 4 vCPUs.", "Our DFT code, HSE06 single point with band energies (5 atoms, 72 k-points, bands at 5 k-points): 83 s on 16 vCPUs (Intel Xeon).", "Our DFT code, r²SCAN single point with band energies (5 atoms, 135 k-points, bands at 4 k-points): 10 s on 4 vCPUs (Intel Xeon).", "Our DFT code, r²SCAN DFPT Γ-point phonons, permittivity and Born charges with their ground state (5 atoms, 96 k-points, further k-points of its own for the field's response): 27 s on 16 vCPUs (Intel Xeon).", "pydefect, finite-size charge corrections, 22 runs: 1 to 4 s each on 4 vCPUs (AMD EPYC), summing to 57 s.", "Its runs, timed or not, include those on the perfect crystal, and the semilocal search for the defect's structures."]}}